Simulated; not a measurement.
{"formula": "La4Ge2Te", "space_group": "I-42d", "property": "magnetic ordering temperature, exchange couplings and magnons", "method": {"name": "r²SCAN linear response, with a classical Monte Carlo", "program": "The DFT code and UppASD 6.0.2"}, "notes": ["The spins are turned slightly, with all the electrons free to relax, and the energy is mapped on E = −Σ J e·e over pairs of unit vectors, so a positive J favours parallel spins.", "The model leaves out anisotropy, which can hold a collinear order against a small gain.", "The Curie–Weiss temperature is much rougher than an ordering temperature, and can have the wrong sign where couplings compete.", "A coupling's neighbours are the number of such pairs that an atom of its first site has, on average.", "The values leave out spin–orbit coupling."], "caution": "Some of these results are doubtful; see the notes after them.", "structure": {"cell": {"a": 9.525, "c": 9.422}, "sites": [["La", "16e", 0.0706, 0.1747, 0.319], ["Ge", "8d", 0.3662, 0.25, 0.125], ["Te", "4a", 0, 0, 0]], "relaxed_in": "r²SCAN", "starting_structure": "a calculated one from the Alexandria database"}, "values": {"curie_temperature_K": null, "mean_field_temperature_K": null, "curie_weiss_temperature_K": 136, "model_keeps_the_order": false, "magnon_bandwidth_meV": null, "mean_spins_with_what_they_induce_μB": {"La": 0.35}, "chief_couplings": [{"pair": "La–La", "distance_Å": 3.58, "neighbours": 1, "J_meV": 8.8}, {"pair": "La–La", "distance_Å": 3.58, "neighbours": 1, "J_meV": 2.9}, {"pair": "La–La", "distance_Å": 3.93, "neighbours": 1, "J_meV": 2.8}, {"pair": "La–La", "distance_Å": 4.11, "neighbours": 2, "J_meV": 2.3}, {"pair": "La–La", "distance_Å": 4.25, "neighbours": 2, "J_meV": 5.1}, {"pair": "La–La", "distance_Å": 4.56, "neighbours": 2, "J_meV": 1.7}, {"pair": "La–La", "distance_Å": 4.67, "neighbours": 2, "J_meV": 1.4}, {"pair": "La–La", "distance_Å": 5.94, "neighbours": 1, "J_meV": 1.6}]}, "ground_state": {"method": "r²SCAN", "program": "dft", "energy_above_hull_meV_per_atom": 36, "magnetic_order": "ferromagnetic", "kind_of_order_is_decided_in_this_method": false}, "notes_on_the_results": {"notes": ["No d or f shell in it has a moment of over 0.25 μB, so the model takes the atoms with the largest moments for its spins. Such moments needn't act as rigid spins, so its temperatures may be far off.", "In this calculation it is a metal.", "All of one atom's couplings add up to: La +35.1 meV. The model fades them out between 12 and 24 Å, and each sum is of the faded ones, though the chief couplings are given whole.", "Cooled in UppASD, the model ends in a spiral with a period of about 24 Å, 2.1 meV per spin below this order. That gain is 10.5% of the cooled state's energy. In that state the La–La pairs at 3.93 Å that are parallel in this order have a mean cosine of +0.10, and the La–La pairs at 13.08 Å that are parallel in this order have a mean cosine of −0.82.", "In a classical Monte Carlo (UppASD) the cooled state orders at 104 K, against 152 K in mean field. Since that state isn't the collinear order that was calculated, neither of its temperatures is given as a value. Couplings from small turns may not hold so far from the calculated order, so they suggest only that turning some spins would lower it. Moments this small change their size as they turn, which the model leaves out, so the temperatures may be wrong by a factor of two or more.", "The response is on a k-mesh of 216 points, with a smearing of 0.1 eV.", "A metal's distant couplings converge slowly. In our test on 142 metals of up to 16 atoms, by the force theorem, a k-mesh 1.5 times as fine, with the couplings faded out by 36 Å, changed the mean-field temperature by a median 1%. It changed those stiffnesses and magnon speeds that we would give as values by a median 3%, and one in ten by over 14%, and it reversed the order's stability against small turns in 9 of the metals.", "The remaining notes are on the crystal's structure and ground state.", "The magnetic order is undecided, since the lowest states are too close to rank with confidence. DFT often gives a metal weak moments that the real one lacks, so this one's may not be real."]}, "run_times": {"this_property": ["r²SCAN single point (14 atoms, 32 k-points, spin-polarised, light settings): 17 s on 4 vCPUs (AMD EPYC).", "r²SCAN single point with exchange couplings (14 atoms, 6×6×6 k-mesh, spin-polarised): 18 min on 60 vCPUs (Intel Xeon).", "UppASD, classical Heisenberg Monte Carlo temperature scan with the model's ground state (8 spins and 4,324 couplings per cell, supercells of some thousands of spins): 20 min on 2 vCPUs (AMD EPYC).", "Together these used 19 vCPU-hours."]}}